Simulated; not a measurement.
{"material": "amorphous Sn₀.₇La₀.₃O₁.₈₅ on GaN", "family": "amorphous insulators on GaN and silicon carbide", "design": {"channel": "GaN", "host": "Sn", "guest": "La", "share": 0.3, "nitrogen": 0}, "what": "one periodic stack of amorphous Sn₀.₇La₀.₃O₁.₈₅ and GaN(0001), with two interfaces", "formula": "Ga120La12Sn28H18N120O83", "method": "Quenched from the melt with the learned potential PET-MAD, and partly relaxed in r²SCAN with the channel's inner planes held. The barriers use this stack's line-up, HSE06 edges for the channel, and dielectric-dependent PBE0 edges for the vibrating glass. The channel is two mirrored halves, whose backs are capped with hydrogen and face each other across a gap.", "check_against_measurements": {"summary": "Barriers for holes were compared with 18 photoemission values from three groups, mostly of simple oxides on GaN. A change of insulator within one group's values was 0.63 eV off, against 1.03 eV for predicting no change, but among the metal oxides alone it was hardly better than predicting no change. Barriers for electrons failed the same check (1.6 eV off, no better than no change), and oxynitrides, the interface's own dipole and the other properties are unchecked.", "properties": {"barrier for holes": {"bar": "missed, with an error in a change of 0.63 eV, where 0.5 was allowed and predicting no change gives 1.03", "least_change_taken_as_resolved": "0.65 eV"}}, "failed": {"barrier for electrons": "an error in a change of 1.63 eV, against a bar of 0.50 and 1.60 for predicting no change"}}, "known_limit": "Against 12 measured cases on GaN and SiC, ten of this method's conduction edges were within about 0.8 eV, as often high as low. MgO's was about 3 eV too low, and that of an oxide of Al and Ti 1.5 eV too high. So a change in the barrier for electrons between insulators was no better than predicting none.", "caveats": ["By our own rule, a cell is partly crystallised if its cations' strongest Bragg peak is over half a perfect crystal's. Glassy ones have 0.15 to 0.4 of it, and some lie between.", "The hybrid's gaps of these glasses can miss those of real films by about 2 eV either way. Silica's is 9.9 eV against a measured 8.9 (Afanas'ev and Stesmans, 2000), and MgO's barriers on GaN are 2.3 eV for holes and 0.1 for electrons, against a measured 1.2 and 2.8 (Supardan and colleagues, 2019)."], "quench_ps": 13.8, "partly_crystallised": false, "strongest_bragg_peak_of_the_cations": 0.175, "barriers_ev": {"electrons": -0.878, "holes": 1.571}, "r2scan_gap_at_one_k_point_ev": 1.269, "largest_force_left_ev_angstrom": 0.062, "structure_from_learned_potential": {"lattice_angstrom": [[9.567, 5.524, 0.0], [-9.567, 5.524, 0.0], [0.0, 0.0, 48.025]], "sites_fractional": [["Ga", 0.9941, 0.4949, 0.5832], ["Ga", 0.1715, 0.8406, 0.5875], ["Ga", 0.0005, 0.0035, 0.5856], ["Ga", 0.162, 0.3375, 0.5822], ["Ga", 0.3283, 0.6639, 0.5869], ["Ga", 0.3293, 0.1717, 0.5845], ["Ga", 0.495, 0.5026, 0.5829], ["Ga", 0.6631, 0.831, 0.5868], ["Ga", 0.4978, 0.9996, 0.5768], ["Ga", 0.6642, 0.3363, 0.5831], ["Ga", 0.8286, 0.6631, 0.5853], ["Ga", 0.8362, 0.1649, 0.5845], ["N", 0.1641, 0.6681, 0.5726], ["N", 0.3331, 0.0052, 0.5705], ["N", 0.1641, 0.1689, 0.5701], ["N", 0.3319, 0.5048, 0.5698], ["N", 0.4969, 0.8315, 0.5715], ["N", 0.4981, 0.3356, 0.5707], ["N", 0.6651, 0.6681, 0.5709], ["N", 0.8284, 0.9955, 0.5715], ["N", 0.6663, 0.1682, 0.5712], ["N", 0.8294, 0.5001, 0.57], ["N", 0.0, 0.8324, 0.5729], ["N", 0.9929, 0.3311, 0.5688], ["Ga", 0.1668, 0.6673, 0.5314], ["Ga", 0.3309, 0.0003, 0.5296], ["Ga", 0.1658, 0.1666, 0.5302], ["Ga", 0.3331, 0.5009, 0.5299], ["Ga", 0.4999, 0.8303, 0.5301], ["Ga", 0.4994, 0.3337, 0.5302], ["Ga", 0.6671, 0.6672, 0.5306], ["Ga", 0.8327, 0.9988, 0.5309], ["Ga", 0.669, 0.1688, 0.5296], ["Ga", 0.8333, 0.5009, 0.5299], ["Ga", 0.0001, 0.833, 0.5316], ["Ga", 0.9992, 0.3332, 0.5294], ["N", 0.0, 0.5, 0.5168], ["N", 0.1667, 0.8333, 0.5168], ["N", 0.0, 0.0, 0.5168], ["N", 0.1667, 0.3333, 0.5168], ["N", 0.3333, 0.6667, 0.5168], ["N", 0.3333, 0.1667, 0.5168], ["N", 0.5, 0.5, 0.5168], ["N", 0.6667, 0.8333, 0.5168], ["N", 0.5, 0.0, 0.5168], ["N", 0.6667, 0.3333, 0.5168], ["N", 0.8333, 0.6667, 0.5168], ["N", 0.8333, 0.1667, 0.5168], ["Ga", 0.0, 0.5, 0.4761], ["Ga", 0.1667, 0.8333, 0.4761], ["Ga", 0.0, 0.0, 0.4761], ["Ga", 0.1667, 0.3333, 0.4761], ["Ga", 0.3333, 0.6667, 0.4761], ["Ga", 0.3333, 0.1667, 0.4761], ["Ga", 0.5, 0.5, 0.4761], ["Ga", 0.6667, 0.8333, 0.4761], ["Ga", 0.5, 0.0, 0.4761], ["Ga", 0.6667, 0.3333, 0.4761], ["Ga", 0.8333, 0.6667, 0.4761], ["Ga", 0.8333, 0.1667, 0.4761], ["N", 0.1667, 0.6667, 0.4627], ["N", 0.3333, 1.0, 0.4627], ["N", 0.1667, 0.1667, 0.4627], ["N", 0.3333, 0.5, 0.4627], ["N", 0.5, 0.8333, 0.4627], ["N", 0.5, 0.3333, 0.4627], ["N", 0.6667, 0.6667, 0.4627], ["N", 0.8333, 1.0, 0.4627], ["N", 0.6667, 0.1667, 0.4627], ["N", 0.8333, 0.5, 0.4627], ["N", 0.0, 0.8333, 0.4627], ["N", 1.0, 0.3333, 0.4627], ["Ga", 0.1667, 0.6667, 0.422], ["Ga", 0.3333, 1.0, 0.422], ["Ga", 0.1667, 0.1667, 0.422], ["Ga", 0.3333, 0.5, 0.422], ["Ga", 0.5, 0.8333, 0.422], ["Ga", 0.5, 0.3333, 0.422], ["Ga", 0.6667, 0.6667, 0.422], ["Ga", 0.8333, 1.0, 0.422], ["Ga", 0.6667, 0.1667, 0.422], ["Ga", 0.8333, 0.5, 0.422], ["Ga", 0.0, 0.8333, 0.422], ["Ga", 1.0, 0.3333, 0.422], ["N", 0.0, 0.5, 0.4087], ["N", 0.1667, 0.8333, 0.4087], ["N", 0.0, 0.0, 0.4087], ["N", 0.1667, 0.3333, 0.4087], ["N", 0.3333, 0.6667, 0.4087], ["N", 0.3333, 0.1667, 0.4087], ["N", 0.5, 0.5, 0.4087], ["N", 0.6667, 0.8333, 0.4087], ["N", 0.5, 0.0, 0.4087], ["N", 0.6667, 0.3333, 0.4087], ["N", 0.8333, 0.6667, 0.4087], ["N", 0.8333, 0.1667, 0.4087], ["Ga", 0.0, 0.5, 0.3679], ["Ga", 0.1667, 0.8333, 0.3679], ["Ga", 0.0, 0.0, 0.3679], ["Ga", 0.1667, 0.3333, 0.3679], ["Ga", 0.3333, 0.6667, 0.3679], ["Ga", 0.3333, 0.1667, 0.3679], ["Ga", 0.5, 0.5, 0.3679], ["Ga", 0.6667, 0.8333, 0.3679], ["Ga", 0.5, 0.0, 0.3679], ["Ga", 0.6667, 0.3333, 0.3679], ["Ga", 0.8333, 0.6667, 0.3679], ["Ga", 0.8333, 0.1667, 0.3679], ["N", 0.1667, 0.6667, 0.3546], ["N", 0.3333, 1.0, 0.3546], ["N", 0.1667, 0.1667, 0.3546], ["N", 0.3333, 0.5, 0.3546], ["N", 0.5, 0.8333, 0.3546], ["N", 0.5, 0.3333, 0.3546], ["N", 0.6667, 0.6667, 0.3546], ["N", 0.8333, 1.0, 0.3546], ["N", 0.6667, 0.1667, 0.3546], ["N", 0.8333, 0.5, 0.3546], ["N", 0.0, 0.8333, 0.3546], ["N", 1.0, 0.3333, 0.3546], ["H", 0.3333, 1.0, 0.3333], ["H", 0.1667, 0.1667, 0.3333], ["H", 0.3333, 0.5, 0.3333], ["H", 0.5, 0.8333, 0.3333], ["H", 0.6667, 0.6667, 0.3333], ["H", 0.6667, 0.1667, 0.3333], ["H", 0.8333, 0.5, 0.3333], ["H", 0.0, 0.8333, 0.3333], ["H", 1.0, 0.3333, 0.3333], ["Ga", 0.0005, 0.4959, 0.9998], ["Ga", 0.1668, 0.8276, 0.9999], ["Ga", 0.0008, 0.9977, 0.0034], ["Ga", 0.1699, 0.3312, 0.0013], ["Ga", 0.3334, 0.6615, 0.0007], ["Ga", 0.3318, 0.162, 0.998], ["Ga", 0.5038, 0.4967, 0.0005], ["Ga", 0.6705, 0.8296, 0.9985], ["Ga", 0.5011, 0.9957, 0.9981], ["Ga", 0.6649, 0.3266, 0.9979], ["Ga", 0.8326, 0.6613, 0.9983], ["Ga", 0.8334, 0.1613, 0.0007], ["N", 0.1652, 0.6611, 0.0134], ["N", 0.3352, 0.9959, 0.0127], ["N", 0.1691, 0.1659, 0.0143], ["N", 0.3357, 0.4968, 0.0142], ["N", 0.502, 0.8303, 0.0125], ["N", 0.5007, 0.3262, 0.0126], ["N", 0.6697, 0.6641, 0.0134], ["N", 0.833, 0.9974, 0.0144], ["N", 0.6667, 0.1625, 0.0125], ["N", 0.8317, 0.493, 0.0125], ["N", 0.9994, 0.8275, 0.0135], ["N", 0.0003, 0.3294, 0.0132], ["Ga", 0.1664, 0.6661, 0.0539], ["Ga", 0.334, 0.9999, 0.0532], ["Ga", 0.1681, 0.1672, 0.0544], ["Ga", 0.3341, 0.4999, 0.0542], ["Ga", 0.5008, 0.8336, 0.0532], ["Ga", 0.5002, 0.3319, 0.0533], ["Ga", 0.6676, 0.6669, 0.0536], ["Ga", 0.8325, 0.9993, 0.0544], ["Ga", 0.6661, 0.1663, 0.0534], ["Ga", 0.8326, 0.499, 0.0532], ["Ga", 0.9997, 0.8314, 0.0539], ["Ga", 0.0, 0.3329, 0.054], ["N", 0.0, 0.5, 0.0674], ["N", 0.1667, 0.8333, 0.0674], ["N", 0.0, 0.0, 0.0674], ["N", 0.1667, 0.3333, 0.0674], ["N", 0.3333, 0.6667, 0.0674], ["N", 0.3333, 0.1667, 0.0674], ["N", 0.5, 0.5, 0.0674], ["N", 0.6667, 0.8333, 0.0674], ["N", 0.5, 0.0, 0.0674], ["N", 0.6667, 0.3333, 0.0674], ["N", 0.8333, 0.6667, 0.0674], ["N", 0.8333, 0.1667, 0.0674], ["Ga", 0.0, 0.5, 0.1082], ["Ga", 0.1667, 0.8333, 0.1082], ["Ga", 0.0, 0.0, 0.1082], ["Ga", 0.1667, 0.3333, 0.1082], ["Ga", 0.3333, 0.6667, 0.1082], ["Ga", 0.3333, 0.1667, 0.1082], ["Ga", 0.5, 0.5, 0.1082], ["Ga", 0.6667, 0.8333, 0.1082], ["Ga", 0.5, 0.0, 0.1082], ["Ga", 0.6667, 0.3333, 0.1082], ["Ga", 0.8333, 0.6667, 0.1082], ["Ga", 0.8333, 0.1667, 0.1082], ["N", 0.1667, 0.6667, 0.1215], ["N", 0.3333, 1.0, 0.1215], ["N", 0.1667, 0.1667, 0.1215], ["N", 0.3333, 0.5, 0.1215], ["N", 0.5, 0.8333, 0.1215], ["N", 0.5, 0.3333, 0.1215], ["N", 0.6667, 0.6667, 0.1215], ["N", 0.8333, 1.0, 0.1215], ["N", 0.6667, 0.1667, 0.1215], ["N", 0.8333, 0.5, 0.1215], ["N", 0.0, 0.8333, 0.1215], ["N", 1.0, 0.3333, 0.1215], ["Ga", 0.1667, 0.6667, 0.1622], ["Ga", 0.3333, 1.0, 0.1622], ["Ga", 0.1667, 0.1667, 0.1622], ["Ga", 0.3333, 0.5, 0.1622], ["Ga", 0.5, 0.8333, 0.1622], ["Ga", 0.5, 0.3333, 0.1622], ["Ga", 0.6667, 0.6667, 0.1622], ["Ga", 0.8333, 1.0, 0.1622], ["Ga", 0.6667, 0.1667, 0.1622], ["Ga", 0.8333, 0.5, 0.1622], ["Ga", 0.0, 0.8333, 0.1622], ["Ga", 1.0, 0.3333, 0.1622], ["N", 0.0, 0.5, 0.1756], ["N", 0.1667, 0.8333, 0.1756], ["N", 0.0, 0.0, 0.1756], ["N", 0.1667, 0.3333, 0.1756], ["N", 0.3333, 0.6667, 0.1756], ["N", 0.3333, 0.1667, 0.1756], ["N", 0.5, 0.5, 0.1756], ["N", 0.6667, 0.8333, 0.1756], ["N", 0.5, 0.0, 0.1756], ["N", 0.6667, 0.3333, 0.1756], ["N", 0.8333, 0.6667, 0.1756], ["N", 0.8333, 0.1667, 0.1756], ["Ga", 0.0, 0.5, 0.2163], ["Ga", 0.1667, 0.8333, 0.2163], ["Ga", 0.0, 0.0, 0.2163], ["Ga", 0.1667, 0.3333, 0.2163], ["Ga", 0.3333, 0.6667, 0.2163], ["Ga", 0.3333, 0.1667, 0.2163], ["Ga", 0.5, 0.5, 0.2163], ["Ga", 0.6667, 0.8333, 0.2163], ["Ga", 0.5, 0.0, 0.2163], ["Ga", 0.6667, 0.3333, 0.2163], ["Ga", 0.8333, 0.6667, 0.2163], ["Ga", 0.8333, 0.1667, 0.2163], ["N", 0.1667, 0.6667, 0.2296], ["N", 0.3333, 1.0, 0.2296], ["N", 0.1667, 0.1667, 0.2296], ["N", 0.3333, 0.5, 0.2296], ["N", 0.5, 0.8333, 0.2296], ["N", 0.5, 0.3333, 0.2296], ["N", 0.6667, 0.6667, 0.2296], ["N", 0.8333, 1.0, 0.2296], ["N", 0.6667, 0.1667, 0.2296], ["N", 0.8333, 0.5, 0.2296], ["N", 0.0, 0.8333, 0.2296], ["N", 1.0, 0.3333, 0.2296], ["H", 0.3333, 1.0, 0.2509], ["H", 0.1667, 0.1667, 0.2509], ["H", 0.3333, 0.5, 0.2509], ["H", 0.5, 0.8333, 0.2509], ["H", 0.6667, 0.6667, 0.2509], ["H", 0.6667, 0.1667, 0.2509], ["H", 0.8333, 0.5, 0.2509], ["H", 0.0, 0.8333, 0.2509], ["H", 1.0, 0.3333, 0.2509], ["O", 0.9804, 0.7525, 0.6727], ["O", 0.3445, 0.3806, 0.909], ["O", 0.5134, 0.4267, 0.8609], ["O", 0.107, 0.4282, 0.9052], ["O", 0.6788, 0.3137, 0.9582], ["O", 0.1142, 0.602, 0.84], ["La", 0.1947, 0.2631, 0.6491], ["O", 0.8632, 0.9417, 0.7803], ["O", 0.5668, 0.0796, 0.7185], ["O", 0.5143, 0.998, 0.9593], ["La", 0.3352, 0.3618, 0.8252], ["O", 0.0698, 0.8371, 0.8642], ["Sn", 0.895, 0.1389, 0.7888], ["O", 0.4339, 0.6524, 0.9142], ["O", 0.7376, 0.0612, 0.8175], ["Sn", 0.6758, 0.232, 0.7489], ["La", 0.118, 0.6603, 0.6503], ["O", 0.6447, 0.8103, 0.625], ["La", 0.3437, 0.8116, 0.9278], ["Sn", 0.1577, 0.2851, 0.8882], ["Sn", 0.3574, 0.5023, 0.9437], ["O", 0.8848, 0.3898, 0.7367], ["O", 0.3236, 0.3836, 0.7756], ["O", 0.0658, 0.038, 0.6802], ["O", 0.8298, 0.3128, 0.9165], ["O", 0.2234, 0.8723, 0.6243], ["O", 0.8358, 0.1632, 0.6224], ["O", 0.7585, 0.3976, 0.7806], ["O", 0.9642, 0.9323, 0.7298], ["Sn", 0.4758, 0.6638, 0.6495], ["O", 0.6919, 0.6611, 0.898], ["O", 0.8383, 0.6436, 0.9607], ["O", 0.6623, 0.3359, 0.6227], ["O", 0.2816, 0.4705, 0.8616], ["O", 0.1997, 0.0202, 0.7672], ["O", 0.0216, 0.1968, 0.752], ["Sn", 0.8354, 0.4923, 0.9396], ["O", 0.0176, 0.6668, 0.7892], ["La", 0.9426, 0.4072, 0.869], ["Sn", 0.636, 0.0101, 0.6876], ["O", 0.0074, 0.0063, 0.9653], ["O", 0.1674, 0.6322, 0.6951], ["O", 0.3225, 0.6468, 0.9628], ["La", 0.3913, 0.0778, 0.6543], ["O", 0.3349, 0.678, 0.625], ["Sn", 0.8163, 0.3066, 0.642], ["O", 0.0892, 0.162, 0.8062], ["O", 0.3175, 0.7863, 0.8786], ["O", 0.1576, 0.5288, 0.7524], ["Sn", 0.887, 0.7458, 0.8871], ["Sn", 0.5845, 0.116, 0.815], ["O", 0.2086, 0.1597, 0.8616], ["La", 0.4472, 0.4296, 0.7065], ["Sn", 0.9933, 0.8487, 0.7698], ["Sn", 0.0793, 0.8776, 0.7034], ["O", 0.5268, 0.5881, 0.7491], ["O", 0.5014, 0.4883, 0.9631], ["La", 0.6669, 0.9537, 0.8666], ["O", 0.0279, 0.8835, 0.8128], ["La", 0.8557, 0.8567, 0.6523], ["O", 0.2328, 0.2268, 0.7217], ["O", 0.6368, 0.1376, 0.6593], ["Sn", 0.012, 0.1226, 0.7121], ["Sn", 0.627, 0.483, 0.6434], ["O", 0.729, 0.284, 0.8416], ["Sn", 0.0281, 0.4491, 0.7067], ["Sn", 0.1497, 0.9781, 0.9434], ["Sn", 0.0022, 0.3185, 0.9394], ["Sn", 0.024, 0.036, 0.8418], ["Sn", 0.1936, 0.1931, 0.7635], ["O", 0.8934, 0.4272, 0.6748], ["O", 0.8548, 0.893, 0.861], ["O", 0.0377, 0.2875, 0.6906], ["O", 0.0887, 0.7854, 0.7393], ["O", 0.9633, 0.8895, 0.9179], ["O", 0.8381, 0.5779, 0.8473], ["O", 0.3273, 0.1813, 0.6222], ["O", 0.588, 0.3556, 0.7375], ["O", 0.6301, 0.629, 0.6702], ["O", 0.4646, 0.9444, 0.8366], ["La", 0.6961, 0.8512, 0.7471], ["O", 0.3054, 0.1454, 0.9609], ["O", 0.4481, 0.7838, 0.7561], ["O", 0.6964, 0.8395, 0.9614], ["O", 0.728, 0.0052, 0.9135], ["O", 0.5417, 0.0695, 0.8985], ["O", 0.9087, 0.581, 0.9023], ["O", 0.5856, 0.4925, 0.8059], ["O", 0.5176, 0.1057, 0.7754], ["O", 0.343, 0.4939, 0.6723], ["O", 0.4747, 0.215, 0.8269], ["O", 0.4987, 0.8196, 0.6773], ["Sn", 0.6513, 0.5033, 0.7675], ["O", 0.1517, 0.3688, 0.6184], ["Sn", 0.6602, 0.1349, 0.9332], ["O", 0.7987, 0.6948, 0.7583], ["Sn", 0.0235, 0.7151, 0.8303], ["O", 0.8006, 0.641, 0.6238], ["O", 0.173, 0.3558, 0.9624], ["O", 0.9727, 0.3396, 0.7999], ["O", 0.5227, 0.7165, 0.8568], ["O", 0.339, 0.59, 0.8098], ["Sn", 0.3241, 0.6719, 0.8477], ["La", 0.3453, 0.0214, 0.8705], ["La", 0.3432, 0.9167, 0.7439], ["O", 0.9925, 0.2044, 0.8601], ["O", 0.7967, 0.9922, 0.7], ["O", 0.2518, 0.9608, 0.9121], ["O", 0.482, 0.5018, 0.6215], ["O", 0.752, 0.1024, 0.7582], ["O", 0.1689, 0.8246, 0.9617], ["Sn", 0.9779, 0.4793, 0.7746], ["O", 0.9883, 0.4742, 0.9605], ["O", 0.9617, 0.4792, 0.6206], ["Sn", 0.4955, 0.5647, 0.8853], ["O", 0.4972, 0.3254, 0.6691], ["Sn", 0.8524, 0.969, 0.9379], ["Sn", 0.649, 0.4107, 0.8365], ["Sn", 0.3502, 0.5841, 0.7686], ["O", 0.8392, 0.1561, 0.9609], ["O", 0.0061, 0.0181, 0.6228], ["O", 0.2838, 0.9635, 0.6968], ["O", 0.0231, 0.1636, 0.9198]]}, "structure_after_r2scan": {"lattice_angstrom": [[9.567, 5.524, 0.0], [-9.567, 5.524, 0.0], [0.0, 0.0, 48.025]], "sites_fractional": [["Ga", 0.996, 0.4974, 0.583], ["Ga", 0.1739, 0.8436, 0.5871], ["Ga", 0.002, 0.0052, 0.5855], ["Ga", 0.1629, 0.3387, 0.5824], ["Ga", 0.3302, 0.6665, 0.5869], ["Ga", 0.331, 0.1737, 0.5845], ["Ga", 0.4964, 0.5045, 0.583], ["Ga", 0.6649, 0.8331, 0.5866], ["Ga", 0.4993, 0.0012, 0.5769], ["Ga", 0.6656, 0.3382, 0.5829], ["Ga", 0.8309, 0.6657, 0.5853], ["Ga", 0.8374, 0.1668, 0.5844], ["N", 0.1661, 0.6705, 0.5727], ["N", 0.3348, 0.0075, 0.5705], ["N", 0.1656, 0.1708, 0.5703], ["N", 0.3329, 0.5063, 0.5701], ["N", 0.4984, 0.833, 0.5716], ["N", 0.4995, 0.3377, 0.5707], ["N", 0.6668, 0.6698, 0.571], ["N", 0.8301, 0.9977, 0.5715], ["N", 0.6676, 0.1701, 0.5712], ["N", 0.8311, 0.5022, 0.5701], ["N", 0.0019, 0.8345, 0.5729], ["N", 0.9947, 0.3332, 0.569], ["Ga", 0.1671, 0.6675, 0.5313], ["Ga", 0.3311, 0.0007, 0.5296], ["Ga", 0.166, 0.1669, 0.5302], ["Ga", 0.3332, 0.501, 0.53], ["Ga", 0.5, 0.8306, 0.5301], ["Ga", 0.4996, 0.334, 0.5301], ["Ga", 0.6674, 0.6674, 0.5306], ["Ga", 0.833, 0.9991, 0.5309], ["Ga", 0.6691, 0.169, 0.5296], ["Ga", 0.8336, 0.5013, 0.5299], ["Ga", 0.0001, 0.8333, 0.5315], ["Ga", 0.9995, 0.3334, 0.5294], ["N", 0.0, 0.5, 0.5168], ["N", 0.1667, 0.8333, 0.5168], ["N", 0.0, 0.0, 0.5168], ["N", 0.1667, 0.3333, 0.5168], ["N", 0.3333, 0.6667, 0.5168], ["N", 0.3333, 0.1667, 0.5168], ["N", 0.5, 0.5, 0.5168], ["N", 0.6667, 0.8333, 0.5168], ["N", 0.5, 0.0, 0.5168], ["N", 0.6667, 0.3333, 0.5168], ["N", 0.8333, 0.6667, 0.5168], ["N", 0.8333, 0.1667, 0.5168], ["Ga", 0.0, 0.5, 0.4761], ["Ga", 0.1667, 0.8333, 0.4761], ["Ga", 0.0, 0.0, 0.4761], ["Ga", 0.1667, 0.3333, 0.4761], ["Ga", 0.3333, 0.6667, 0.4761], ["Ga", 0.3333, 0.1667, 0.4761], ["Ga", 0.5, 0.5, 0.4761], ["Ga", 0.6667, 0.8333, 0.4761], ["Ga", 0.5, 0.0, 0.4761], ["Ga", 0.6667, 0.3333, 0.4761], ["Ga", 0.8333, 0.6667, 0.4761], ["Ga", 0.8333, 0.1667, 0.4761], ["N", 0.1667, 0.6667, 0.4627], ["N", 0.3333, 1.0, 0.4627], ["N", 0.1667, 0.1667, 0.4627], ["N", 0.3333, 0.5, 0.4627], ["N", 0.5, 0.8333, 0.4627], ["N", 0.5, 0.3333, 0.4627], ["N", 0.6667, 0.6667, 0.4627], ["N", 0.8333, 1.0, 0.4627], ["N", 0.6667, 0.1667, 0.4627], ["N", 0.8333, 0.5, 0.4627], ["N", 0.0, 0.8333, 0.4627], ["N", 1.0, 0.3333, 0.4627], ["Ga", 0.1667, 0.6667, 0.422], ["Ga", 0.3333, 1.0, 0.422], ["Ga", 0.1667, 0.1667, 0.422], ["Ga", 0.3333, 0.5, 0.422], ["Ga", 0.5, 0.8333, 0.422], ["Ga", 0.5, 0.3333, 0.422], ["Ga", 0.6667, 0.6667, 0.422], ["Ga", 0.8333, 1.0, 0.422], ["Ga", 0.6667, 0.1667, 0.422], ["Ga", 0.8333, 0.5, 0.422], ["Ga", 0.0, 0.8333, 0.422], ["Ga", 1.0, 0.3333, 0.422], ["N", 0.0, 0.5, 0.4087], ["N", 0.1667, 0.8333, 0.4087], ["N", 0.0, 0.0, 0.4087], ["N", 0.1667, 0.3333, 0.4087], ["N", 0.3333, 0.6667, 0.4087], ["N", 0.3333, 0.1667, 0.4087], ["N", 0.5, 0.5, 0.4087], ["N", 0.6667, 0.8333, 0.4087], ["N", 0.5, 0.0, 0.4087], ["N", 0.6667, 0.3333, 0.4087], ["N", 0.8333, 0.6667, 0.4087], ["N", 0.8333, 0.1667, 0.4087], ["Ga", 0.0, 0.5, 0.3679], ["Ga", 0.1667, 0.8333, 0.3679], ["Ga", 0.0, 0.0, 0.3679], ["Ga", 0.1667, 0.3333, 0.3679], ["Ga", 0.3333, 0.6667, 0.3679], ["Ga", 0.3333, 0.1667, 0.3679], ["Ga", 0.5, 0.5, 0.3679], ["Ga", 0.6667, 0.8333, 0.3679], ["Ga", 0.5, 0.0, 0.3679], ["Ga", 0.6667, 0.3333, 0.3679], ["Ga", 0.8333, 0.6667, 0.3679], ["Ga", 0.8333, 0.1667, 0.3679], ["N", 0.1667, 0.6667, 0.3546], ["N", 0.3333, 1.0, 0.3546], ["N", 0.1667, 0.1667, 0.3546], ["N", 0.3333, 0.5, 0.3546], ["N", 0.5, 0.8333, 0.3546], ["N", 0.5, 0.3333, 0.3546], ["N", 0.6667, 0.6667, 0.3546], ["N", 0.8333, 1.0, 0.3546], ["N", 0.6667, 0.1667, 0.3546], ["N", 0.8333, 0.5, 0.3546], ["N", 0.0, 0.8333, 0.3546], ["N", 1.0, 0.3333, 0.3546], ["H", 0.3333, 1.0, 0.3333], ["H", 0.1667, 0.1667, 0.3333], ["H", 0.3333, 0.5, 0.3333], ["H", 0.5, 0.8333, 0.3333], ["H", 0.6667, 0.6667, 0.3333], ["H", 0.6667, 0.1667, 0.3333], ["H", 0.8333, 0.5, 0.3333], ["H", 0.0, 0.8333, 0.3333], ["H", 1.0, 0.3333, 0.3333], ["Ga", 0.001, 0.4978, 0.0002], ["Ga", 0.1673, 0.8296, 0.0001], ["Ga", 0.0008, 0.9991, 0.0036], ["Ga", 0.1704, 0.3329, 0.0016], ["Ga", 0.3341, 0.6639, 0.0011], ["Ga", 0.3319, 0.1633, 0.9984], ["Ga", 0.5045, 0.4986, 0.0006], ["Ga", 0.6708, 0.8312, 0.9987], ["Ga", 0.5017, 0.9977, 0.9986], ["Ga", 0.6656, 0.3284, 0.9983], ["Ga", 0.8334, 0.663, 0.9988], ["Ga", 0.8337, 0.1628, 0.001], ["N", 0.1658, 0.663, 0.0135], ["N", 0.3358, 0.9976, 0.0128], ["N", 0.1692, 0.1673, 0.0143], ["N", 0.3364, 0.4986, 0.0142], ["N", 0.5029, 0.8323, 0.0126], ["N", 0.501, 0.328, 0.0125], ["N", 0.6703, 0.6659, 0.0134], ["N", 0.8332, 0.9988, 0.0144], ["N", 0.6673, 0.1643, 0.0126], ["N", 0.8323, 0.4945, 0.0127], ["N", 0.0001, 0.8294, 0.0135], ["N", 0.0007, 0.331, 0.0132], ["Ga", 0.1665, 0.6664, 0.0541], ["Ga", 0.3341, 0.0001, 0.0534], ["Ga", 0.168, 0.1674, 0.0545], ["Ga", 0.3342, 0.5001, 0.0544], ["Ga", 0.501, 0.8339, 0.0534], ["Ga", 0.5001, 0.3322, 0.0533], ["Ga", 0.6676, 0.6671, 0.0537], ["Ga", 0.8325, 0.9995, 0.0545], ["Ga", 0.6661, 0.1665, 0.0536], ["Ga", 0.8326, 0.4992, 0.0535], ["Ga", 0.9997, 0.8317, 0.054], ["Ga", 0.0001, 0.3332, 0.0541], ["N", 0.0, 0.5, 0.0674], ["N", 0.1667, 0.8333, 0.0674], ["N", 0.0, 0.0, 0.0674], ["N", 0.1667, 0.3333, 0.0674], ["N", 0.3333, 0.6667, 0.0674], ["N", 0.3333, 0.1667, 0.0674], ["N", 0.5, 0.5, 0.0674], ["N", 0.6667, 0.8333, 0.0674], ["N", 0.5, 0.0, 0.0674], ["N", 0.6667, 0.3333, 0.0674], ["N", 0.8333, 0.6667, 0.0674], ["N", 0.8333, 0.1667, 0.0674], ["Ga", 0.0, 0.5, 0.1082], ["Ga", 0.1667, 0.8333, 0.1082], ["Ga", 0.0, 0.0, 0.1082], ["Ga", 0.1667, 0.3333, 0.1082], ["Ga", 0.3333, 0.6667, 0.1082], ["Ga", 0.3333, 0.1667, 0.1082], ["Ga", 0.5, 0.5, 0.1082], ["Ga", 0.6667, 0.8333, 0.1082], ["Ga", 0.5, 0.0, 0.1082], ["Ga", 0.6667, 0.3333, 0.1082], ["Ga", 0.8333, 0.6667, 0.1082], ["Ga", 0.8333, 0.1667, 0.1082], ["N", 0.1667, 0.6667, 0.1215], ["N", 0.3333, 1.0, 0.1215], ["N", 0.1667, 0.1667, 0.1215], ["N", 0.3333, 0.5, 0.1215], ["N", 0.5, 0.8333, 0.1215], ["N", 0.5, 0.3333, 0.1215], ["N", 0.6667, 0.6667, 0.1215], ["N", 0.8333, 1.0, 0.1215], ["N", 0.6667, 0.1667, 0.1215], ["N", 0.8333, 0.5, 0.1215], ["N", 0.0, 0.8333, 0.1215], ["N", 1.0, 0.3333, 0.1215], ["Ga", 0.1667, 0.6667, 0.1622], ["Ga", 0.3333, 1.0, 0.1622], ["Ga", 0.1667, 0.1667, 0.1622], ["Ga", 0.3333, 0.5, 0.1622], ["Ga", 0.5, 0.8333, 0.1622], ["Ga", 0.5, 0.3333, 0.1622], ["Ga", 0.6667, 0.6667, 0.1622], ["Ga", 0.8333, 1.0, 0.1622], ["Ga", 0.6667, 0.1667, 0.1622], ["Ga", 0.8333, 0.5, 0.1622], ["Ga", 0.0, 0.8333, 0.1622], ["Ga", 1.0, 0.3333, 0.1622], ["N", 0.0, 0.5, 0.1756], ["N", 0.1667, 0.8333, 0.1756], ["N", 0.0, 0.0, 0.1756], ["N", 0.1667, 0.3333, 0.1756], ["N", 0.3333, 0.6667, 0.1756], ["N", 0.3333, 0.1667, 0.1756], ["N", 0.5, 0.5, 0.1756], ["N", 0.6667, 0.8333, 0.1756], ["N", 0.5, 0.0, 0.1756], ["N", 0.6667, 0.3333, 0.1756], ["N", 0.8333, 0.6667, 0.1756], ["N", 0.8333, 0.1667, 0.1756], ["Ga", 0.0, 0.5, 0.2163], ["Ga", 0.1667, 0.8333, 0.2163], ["Ga", 0.0, 0.0, 0.2163], ["Ga", 0.1667, 0.3333, 0.2163], ["Ga", 0.3333, 0.6667, 0.2163], ["Ga", 0.3333, 0.1667, 0.2163], ["Ga", 0.5, 0.5, 0.2163], ["Ga", 0.6667, 0.8333, 0.2163], ["Ga", 0.5, 0.0, 0.2163], ["Ga", 0.6667, 0.3333, 0.2163], ["Ga", 0.8333, 0.6667, 0.2163], ["Ga", 0.8333, 0.1667, 0.2163], ["N", 0.1667, 0.6667, 0.2296], ["N", 0.3333, 1.0, 0.2296], ["N", 0.1667, 0.1667, 0.2296], ["N", 0.3333, 0.5, 0.2296], ["N", 0.5, 0.8333, 0.2296], ["N", 0.5, 0.3333, 0.2296], ["N", 0.6667, 0.6667, 0.2296], ["N", 0.8333, 1.0, 0.2296], ["N", 0.6667, 0.1667, 0.2296], ["N", 0.8333, 0.5, 0.2296], ["N", 0.0, 0.8333, 0.2296], ["N", 1.0, 0.3333, 0.2296], ["H", 0.3333, 1.0, 0.2509], ["H", 0.1667, 0.1667, 0.2509], ["H", 0.3333, 0.5, 0.2509], ["H", 0.5, 0.8333, 0.2509], ["H", 0.6667, 0.6667, 0.2509], ["H", 0.6667, 0.1667, 0.2509], ["H", 0.8333, 0.5, 0.2509], ["H", 0.0, 0.8333, 0.2509], ["H", 1.0, 0.3333, 0.2509], ["O", 0.9851, 0.7617, 0.6743], ["O", 0.3485, 0.3875, 0.9093], ["O", 0.5225, 0.4388, 0.8622], ["O", 0.111, 0.4339, 0.9061], ["O", 0.6795, 0.3166, 0.9584], ["O", 0.1187, 0.6126, 0.8407], ["La", 0.2059, 0.2721, 0.6495], ["O", 0.875, 0.9598, 0.7819], ["O", 0.5771, 0.0931, 0.7192], ["O", 0.5159, 0.0022, 0.9595], ["La", 0.343, 0.3726, 0.8255], ["O", 0.0774, 0.846, 0.8653], ["Sn", 0.9074, 0.1592, 0.7893], ["O", 0.4337, 0.6575, 0.9146], ["O", 0.7501, 0.0846, 0.8179], ["Sn", 0.6861, 0.2494, 0.7492], ["La", 0.1181, 0.6702, 0.6498], ["O", 0.649, 0.8149, 0.625], ["La", 0.3472, 0.8183, 0.9284], ["Sn", 0.1614, 0.2914, 0.8888], ["Sn", 0.3571, 0.5071, 0.944], ["O", 0.8948, 0.4075, 0.7369], ["O", 0.3336, 0.3998, 0.776], ["O", 0.0717, 0.0491, 0.6807], ["O", 0.8335, 0.3177, 0.9167], ["O", 0.228, 0.8778, 0.6242], ["O", 0.8342, 0.1662, 0.6222], ["O", 0.7695, 0.416, 0.781], ["O", 0.9777, 0.9497, 0.731], ["Sn", 0.4818, 0.6717, 0.6493], ["O", 0.6977, 0.6802, 0.8988], ["O", 0.8387, 0.6456, 0.961], ["O", 0.6656, 0.3411, 0.6227], ["O", 0.2832, 0.4766, 0.8619], ["O", 0.2127, 0.0409, 0.7681], ["O", 0.0316, 0.2135, 0.7522], ["Sn", 0.8363, 0.4955, 0.9399], ["O", 0.0289, 0.6837, 0.79], ["La", 0.9482, 0.4155, 0.8694], ["Sn", 0.6424, 0.019, 0.6884], ["O", 0.0051, 0.0063, 0.9654], ["O", 0.1684, 0.6387, 0.6944], ["O", 0.3237, 0.6521, 0.963], ["La", 0.3994, 0.0839, 0.6539], ["O", 0.3371, 0.681, 0.6253], ["Sn", 0.8194, 0.3121, 0.6415], ["O", 0.0991, 0.1799, 0.8067], ["O", 0.3296, 0.8, 0.8781], ["O", 0.171, 0.5488, 0.7537], ["Sn", 0.8897, 0.7526, 0.8864], ["Sn", 0.5979, 0.1401, 0.8154], ["O", 0.2131, 0.1682, 0.862], ["La", 0.4612, 0.4447, 0.7064], ["Sn", 0.0061, 0.8678, 0.7706], ["Sn", 0.0886, 0.892, 0.7041], ["O", 0.5385, 0.605, 0.7497], ["O", 0.502, 0.4936, 0.9631], ["La", 0.6691, 0.9622, 0.8664], ["O", 0.0432, 0.9019, 0.8135], ["La", 0.8608, 0.8643, 0.6528], ["O", 0.2417, 0.2434, 0.7215], ["O", 0.6428, 0.1455, 0.6602], ["Sn", 0.0194, 0.1355, 0.7125], ["Sn", 0.6331, 0.4896, 0.6433], ["O", 0.7375, 0.3056, 0.8426], ["Sn", 0.0257, 0.4568, 0.7051], ["Sn", 0.1497, 0.9811, 0.9435], ["Sn", 0.0031, 0.3211, 0.9398], ["Sn", 0.0288, 0.0496, 0.8417], ["Sn", 0.204, 0.2115, 0.7632], ["O", 0.8872, 0.432, 0.6748], ["O", 0.8606, 0.9036, 0.8605], ["O", 0.0359, 0.2945, 0.6904], ["O", 0.1015, 0.8042, 0.7402], ["O", 0.9652, 0.8927, 0.9178], ["O", 0.8442, 0.6015, 0.8476], ["O", 0.3314, 0.1858, 0.6223], ["O", 0.5981, 0.3724, 0.7382], ["O", 0.6371, 0.6355, 0.6701], ["O", 0.4804, 0.9724, 0.8376], ["La", 0.7066, 0.8677, 0.7489], ["O", 0.3044, 0.1471, 0.9612], ["O", 0.4597, 0.8008, 0.7575], ["O", 0.695, 0.8425, 0.9614], ["O", 0.7293, 0.0098, 0.9137], ["O", 0.5477, 0.0817, 0.8991], ["O", 0.9049, 0.5841, 0.9024], ["O", 0.597, 0.5151, 0.8062], ["O", 0.5291, 0.1237, 0.7758], ["O", 0.3512, 0.5033, 0.6728], ["O", 0.4864, 0.2392, 0.8258], ["O", 0.5103, 0.8279, 0.6777], ["Sn", 0.6622, 0.5214, 0.7679], ["O", 0.1515, 0.3659, 0.6188], ["Sn", 0.6642, 0.1404, 0.9339], ["O", 0.8109, 0.7133, 0.7599], ["Sn", 0.0336, 0.7304, 0.831], ["O", 0.8072, 0.6468, 0.6241], ["O", 0.1737, 0.3596, 0.9627], ["O", 0.9837, 0.3594, 0.8004], ["O", 0.5255, 0.723, 0.8574], ["O", 0.3475, 0.6041, 0.8103], ["Sn", 0.3258, 0.6744, 0.8486], ["La", 0.3545, 0.0368, 0.8714], ["La", 0.3547, 0.9344, 0.7448], ["O", 0.9957, 0.2119, 0.8608], ["O", 0.8026, 0.0032, 0.7016], ["O", 0.2545, 0.9659, 0.9124], ["O", 0.4868, 0.5068, 0.6218], ["O", 0.7654, 0.1245, 0.7588], ["O", 0.1687, 0.8274, 0.9618], ["Sn", 0.9909, 0.4986, 0.7748], ["O", 0.989, 0.4774, 0.9607], ["O", 0.9676, 0.4838, 0.6208], ["Sn", 0.5016, 0.5749, 0.8862], ["O", 0.504, 0.3338, 0.6693], ["Sn", 0.8512, 0.9683, 0.9377], ["Sn", 0.6586, 0.432, 0.8365], ["Sn", 0.3605, 0.6, 0.7693], ["O", 0.8393, 0.159, 0.961], ["O", 0.0077, 0.0178, 0.6228], ["O", 0.2923, 0.9754, 0.6967], ["O", 0.0268, 0.1681, 0.92]]}, "definitions": "The barrier for holes is the channel's valence edge less the insulator's, and that for electrons is the insulator's conduction edge less the channel's. By our own rule, the glass's valence edge passes over one filled level for every 20 anions, which in oxides usually puts it 0.2 to 0.7 eV under the highest, and with nitrogen can put it further. Its conduction edge passes over up to as many empty levels that are spread over fewer than ten atoms.", "run_times": ["r²SCAN and HSE06 on the channel's crystal (4 atoms): 11 s on 16 vCPUs (Intel Xeon).", "melt, quench and vibrations of the glass with PET-MAD, 6 runs (114 atoms): 973 to 2,774 s each on 4 vCPUs (AMD EPYC, Intel Xeon).", "r²SCAN relaxation of the glass in the DFT code, 6 runs (114 atoms): 178 to 932 s each on 16 vCPUs (AMD EPYC, Intel Xeon).", "levels of the glass in the DFT code, once with HSE06 and twice with dielectric-dependent PBE0, 6 runs (114 atoms): 423 to 770 s each on 16 vCPUs (AMD EPYC, Intel Xeon).", "melt and quench of the insulator on the channel with PET-MAD, 10 runs (291 atoms): 539 to 1,801 s each on 16 vCPUs (AMD EPYC, Intel Xeon).", "r²SCAN relaxation of the stack in the DFT code, 10 runs (381 atoms): 445 to 989 s each on 16 vCPUs (Intel Xeon)."]}